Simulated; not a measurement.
{"material": "amorphous Ga₀.₇Al₀.₃O₁.₅ on 4H-SiC", "family": "amorphous insulators on GaN and silicon carbide", "design": {"channel": "4H-SiC", "host": "Ga", "guest": "Al", "share": 0.3, "nitrogen": 0}, "what": "one periodic stack of amorphous Ga₀.₇Al₀.₃O₁.₅ and 4H-SiC(0001), with two interfaces", "formula": "Al14Ga32C120H24O81Si120", "method": "Quenched from the melt with the learned potential PET-MAD, and partly relaxed in r²SCAN with the channel's inner planes held. The barriers use this stack's line-up, HSE06 edges for the channel, and dielectric-dependent PBE0 edges for the vibrating glass. The channel is two mirrored halves, whose backs are capped with hydrogen and face each other across a gap.", "check_against_measurements": {"summary": "Barriers for holes were compared with 18 photoemission values from three groups, mostly of simple oxides on GaN. A change of insulator within one group's values was 0.63 eV off, against 1.03 eV for predicting no change, but among the metal oxides alone it was hardly better than predicting no change. Barriers for electrons failed the same check (1.6 eV off, no better than no change), and oxynitrides, the interface's own dipole and the other properties are unchecked.", "properties": {"barrier for holes": {"bar": "missed, with an error in a change of 0.63 eV, where 0.5 was allowed and predicting no change gives 1.03", "least_change_taken_as_resolved": "0.65 eV"}}, "failed": {"barrier for electrons": "an error in a change of 1.63 eV, against a bar of 0.50 and 1.60 for predicting no change"}}, "known_limit": "Against 12 measured cases on GaN and SiC, ten of this method's conduction edges were within about 0.8 eV, as often high as low. MgO's was about 3 eV too low, and that of an oxide of Al and Ti 1.5 eV too high. So a change in the barrier for electrons between insulators was no better than predicting none.", "caveats": ["By our own rule, a cell is partly crystallised if its cations' strongest Bragg peak is over half a perfect crystal's. Glassy ones have 0.15 to 0.4 of it, and some lie between.", "The hybrid's gaps of these glasses can miss those of real films by about 2 eV either way. Silica's is 9.9 eV against a measured 8.9 (Afanas'ev and Stesmans, 2000), and MgO's barriers on GaN are 2.3 eV for holes and 0.1 for electrons, against a measured 1.2 and 2.8 (Supardan and colleagues, 2019)."], "quench_ps": 13.8, "partly_crystallised": false, "strongest_bragg_peak_of_the_cations": 0.187, "barriers_ev": {"electrons": -0.366, "holes": 2.607}, "r2scan_gap_at_one_k_point_ev": 2.164, "largest_force_left_ev_angstrom": 0.071, "structure_from_learned_potential": {"lattice_angstrom": [[9.228, 5.328, 0.0], [-9.228, 5.328, 0.0], [0.0, 0.0, 45.359]], "sites_fractional": [["Si", 0.9992, 0.4997, 0.6029], ["Si", 0.1676, 0.8339, 0.6056], ["Si", 0.9997, 0.0024, 0.6039], ["Si", 0.1653, 0.3362, 0.6022], ["Si", 0.3333, 0.6687, 0.6042], ["Si", 0.3326, 0.1711, 0.6049], ["Si", 0.4994, 0.5073, 0.6053], ["Si", 0.6721, 0.8377, 0.6061], ["Si", 0.5004, 0.0019, 0.6054], ["Si", 0.6647, 0.3389, 0.6056], ["Si", 0.8379, 0.6682, 0.6056], ["Si", 0.8324, 0.1693, 0.6034], ["C", 0.1668, 0.6683, 0.5904], ["C", 0.3337, 0.002, 0.5917], ["C", 0.166, 0.1687, 0.5899], ["C", 0.3325, 0.503, 0.59], ["C", 0.5023, 0.8357, 0.5915], ["C", 0.499, 0.3383, 0.5912], ["C", 0.6704, 0.6703, 0.5916], ["C", 0.8338, 0.0029, 0.5903], ["C", 0.6648, 0.1697, 0.5915], ["C", 0.833, 0.5007, 0.5903], ["C", 0.0025, 0.8362, 0.5912], ["C", 0.9984, 0.3342, 0.5892], ["Si", 0.1667, 0.6672, 0.5488], ["Si", 0.3332, 0.0001, 0.5494], ["Si", 0.1666, 0.1667, 0.5485], ["Si", 0.3335, 0.5007, 0.5486], ["Si", 0.5007, 0.8338, 0.5493], ["Si", 0.5, 0.3345, 0.5493], ["Si", 0.6675, 0.6673, 0.5495], ["Si", 0.8331, 0.0, 0.5488], ["Si", 0.6659, 0.1671, 0.5492], ["Si", 0.8327, 0.5, 0.5489], ["Si", 0.0005, 0.8337, 0.5492], ["Si", 0.9995, 0.3333, 0.548], ["C", 0.1667, 0.5, 0.5349], ["C", 0.3333, 0.8333, 0.5349], ["C", 0.1667, 1.0, 0.5349], ["C", 0.3333, 0.3333, 0.5349], ["C", 0.5, 0.6667, 0.5349], ["C", 0.5, 0.1667, 0.5349], ["C", 0.6667, 0.5, 0.5349], ["C", 0.8333, 0.8333, 0.5349], ["C", 0.6667, 1.0, 0.5349], ["C", 0.8333, 0.3333, 0.5349], ["C", 0.0, 0.6667, 0.5349], ["C", 0.0, 0.1667, 0.5349], ["Si", 0.1667, 0.5, 0.4931], ["Si", 0.3333, 0.8333, 0.4931], ["Si", 0.1667, 1.0, 0.4931], ["Si", 0.3333, 0.3333, 0.4931], ["Si", 0.5, 0.6667, 0.4931], ["Si", 0.5, 0.1667, 0.4931], ["Si", 0.6667, 0.5, 0.4931], ["Si", 0.8333, 0.8333, 0.4931], ["Si", 0.6667, 1.0, 0.4931], ["Si", 0.8333, 0.3333, 0.4931], ["Si", 0.0, 0.6667, 0.4931], ["Si", 0.0, 0.1667, 0.4931], ["C", 0.1667, 0.6667, 0.4792], ["C", 0.3333, 0.0, 0.4792], ["C", 0.1667, 0.1667, 0.4792], ["C", 0.3333, 0.5, 0.4792], ["C", 0.5, 0.8333, 0.4792], ["C", 0.5, 0.3333, 0.4792], ["C", 0.6667, 0.6667, 0.4792], ["C", 0.8333, 0.0, 0.4792], ["C", 0.6667, 0.1667, 0.4792], ["C", 0.8333, 0.5, 0.4792], ["C", 0.0, 0.8333, 0.4792], ["C", 0.0, 0.3333, 0.4792], ["Si", 0.1667, 0.6667, 0.4376], ["Si", 0.3333, 0.0, 0.4376], ["Si", 0.1667, 0.1667, 0.4376], ["Si", 0.3333, 0.5, 0.4376], ["Si", 0.5, 0.8333, 0.4376], ["Si", 0.5, 0.3333, 0.4376], ["Si", 0.6667, 0.6667, 0.4376], ["Si", 0.8333, 0.0, 0.4376], ["Si", 0.6667, 0.1667, 0.4376], ["Si", 0.8333, 0.5, 0.4376], ["Si", 0.0, 0.8333, 0.4376], ["Si", 0.0, 0.3333, 0.4376], ["C", 1.0, 0.5, 0.4239], ["C", 0.1667, 0.8333, 0.4239], ["C", 0.0, 0.0, 0.4239], ["C", 0.1667, 0.3333, 0.4239], ["C", 0.3333, 0.6667, 0.4239], ["C", 0.3333, 0.1667, 0.4239], ["C", 0.5, 0.5, 0.4239], ["C", 0.6667, 0.8333, 0.4239], ["C", 0.5, 1.0, 0.4239], ["C", 0.6667, 0.3333, 0.4239], ["C", 0.8333, 0.6667, 0.4239], ["C", 0.8333, 0.1667, 0.4239], ["Si", 1.0, 0.5, 0.3821], ["Si", 0.1667, 0.8333, 0.3821], ["Si", 0.0, 0.0, 0.3821], ["Si", 0.1667, 0.3333, 0.3821], ["Si", 0.3333, 0.6667, 0.3821], ["Si", 0.3333, 0.1667, 0.3821], ["Si", 0.5, 0.5, 0.3821], ["Si", 0.6667, 0.8333, 0.3821], ["Si", 0.5, 1.0, 0.3821], ["Si", 0.6667, 0.3333, 0.3821], ["Si", 0.8333, 0.6667, 0.3821], ["Si", 0.8333, 0.1667, 0.3821], ["C", 0.1667, 0.6667, 0.3682], ["C", 0.3333, 0.0, 0.3682], ["C", 0.1667, 0.1667, 0.3682], ["C", 0.3333, 0.5, 0.3682], ["C", 0.5, 0.8333, 0.3682], ["C", 0.5, 0.3333, 0.3682], ["C", 0.6667, 0.6667, 0.3682], ["C", 0.8333, 0.0, 0.3682], ["C", 0.6667, 0.1667, 0.3682], ["C", 0.8333, 0.5, 0.3682], ["C", 0.0, 0.8333, 0.3682], ["C", 0.0, 0.3333, 0.3682], ["H", 0.1667, 0.6667, 0.3446], ["H", 0.3333, 0.0, 0.3446], ["H", 0.1667, 0.1667, 0.3446], ["H", 0.3333, 0.5, 0.3446], ["H", 0.5, 0.8333, 0.3446], ["H", 0.5, 0.3333, 0.3446], ["H", 0.6667, 0.6667, 0.3446], ["H", 0.8333, 0.0, 0.3446], ["H", 0.6667, 0.1667, 0.3446], ["H", 0.8333, 0.5, 0.3446], ["H", 0.0, 0.8333, 0.3446], ["H", 0.0, 0.3333, 0.3446], ["Si", 0.9968, 0.4973, 0.0003], ["Si", 0.1673, 0.8312, 0.0013], ["Si", 0.9976, 0.9956, 0.0008], ["Si", 0.1562, 0.3243, 0.9987], ["Si", 0.3312, 0.6623, 0.999], ["Si", 0.3294, 0.1653, 0.0002], ["Si", 0.4957, 0.4983, 0.9982], ["Si", 0.6629, 0.8293, 0.9993], ["Si", 0.4943, 0.9963, 0.001], ["Si", 0.6617, 0.3299, 0.9991], ["Si", 0.8291, 0.6614, 0.0002], ["Si", 0.8287, 0.1651, 0.9991], ["C", 0.1663, 0.6644, 0.0137], ["C", 0.3302, 0.9987, 0.0148], ["C", 0.1622, 0.1634, 0.0136], ["C", 0.3261, 0.4938, 0.0123], ["C", 0.4967, 0.8298, 0.0136], ["C", 0.4967, 0.3328, 0.0134], ["C", 0.6632, 0.6641, 0.0135], ["C", 0.8303, 0.9973, 0.0127], ["C", 0.6623, 0.163, 0.0136], ["C", 0.829, 0.4957, 0.0137], ["C", 0.9984, 0.8299, 0.014], ["C", 0.9955, 0.3296, 0.0143], ["Si", 0.167, 0.6661, 0.0555], ["Si", 0.333, 0.0, 0.0559], ["Si", 0.1661, 0.1666, 0.0554], ["Si", 0.3317, 0.4987, 0.0547], ["Si", 0.4994, 0.8325, 0.0553], ["Si", 0.4998, 0.3338, 0.055], ["Si", 0.6658, 0.6659, 0.0551], ["Si", 0.8326, 0.9996, 0.0551], ["Si", 0.6662, 0.1663, 0.0552], ["Si", 0.8321, 0.4988, 0.0553], ["Si", 0.9998, 0.8328, 0.0557], ["Si", 0.9994, 0.3327, 0.0554], ["C", 0.1667, 0.5, 0.0693], ["C", 0.3333, 0.8333, 0.0693], ["C", 0.1667, 1.0, 0.0693], ["C", 0.3333, 0.3333, 0.0693], ["C", 0.5, 0.6667, 0.0693], ["C", 0.5, 0.1667, 0.0693], ["C", 0.6667, 0.5, 0.0693], ["C", 0.8333, 0.8333, 0.0693], ["C", 0.6667, 1.0, 0.0693], ["C", 0.8333, 0.3333, 0.0693], ["C", 0.0, 0.6667, 0.0693], ["C", 0.0, 0.1667, 0.0693], ["Si", 0.1667, 0.5, 0.111], ["Si", 0.3333, 0.8333, 0.111], ["Si", 0.1667, 1.0, 0.111], ["Si", 0.3333, 0.3333, 0.111], ["Si", 0.5, 0.6667, 0.111], ["Si", 0.5, 0.1667, 0.111], ["Si", 0.6667, 0.5, 0.111], ["Si", 0.8333, 0.8333, 0.111], ["Si", 0.6667, 1.0, 0.111], ["Si", 0.8333, 0.3333, 0.111], ["Si", 0.0, 0.6667, 0.111], ["Si", 0.0, 0.1667, 0.111], ["C", 0.1667, 0.6667, 0.1249], ["C", 0.3333, 0.0, 0.1249], ["C", 0.1667, 0.1667, 0.1249], ["C", 0.3333, 0.5, 0.1249], ["C", 0.5, 0.8333, 0.1249], ["C", 0.5, 0.3333, 0.1249], ["C", 0.6667, 0.6667, 0.1249], ["C", 0.8333, 0.0, 0.1249], ["C", 0.6667, 0.1667, 0.1249], ["C", 0.8333, 0.5, 0.1249], ["C", 0.0, 0.8333, 0.1249], ["C", 0.0, 0.3333, 0.1249], ["Si", 0.1667, 0.6667, 0.1665], ["Si", 0.3333, 0.0, 0.1665], ["Si", 0.1667, 0.1667, 0.1665], ["Si", 0.3333, 0.5, 0.1665], ["Si", 0.5, 0.8333, 0.1665], ["Si", 0.5, 0.3333, 0.1665], ["Si", 0.6667, 0.6667, 0.1665], ["Si", 0.8333, 0.0, 0.1665], ["Si", 0.6667, 0.1667, 0.1665], ["Si", 0.8333, 0.5, 0.1665], ["Si", 0.0, 0.8333, 0.1665], ["Si", 0.0, 0.3333, 0.1665], ["C", 1.0, 0.5, 0.1803], ["C", 0.1667, 0.8333, 0.1803], ["C", 0.0, 0.0, 0.1803], ["C", 0.1667, 0.3333, 0.1803], ["C", 0.3333, 0.6667, 0.1803], ["C", 0.3333, 0.1667, 0.1803], ["C", 0.5, 0.5, 0.1803], ["C", 0.6667, 0.8333, 0.1803], ["C", 0.5, 1.0, 0.1803], ["C", 0.6667, 0.3333, 0.1803], ["C", 0.8333, 0.6667, 0.1803], ["C", 0.8333, 0.1667, 0.1803], ["Si", 1.0, 0.5, 0.222], ["Si", 0.1667, 0.8333, 0.222], ["Si", 0.0, 0.0, 0.222], ["Si", 0.1667, 0.3333, 0.222], ["Si", 0.3333, 0.6667, 0.222], ["Si", 0.3333, 0.1667, 0.222], ["Si", 0.5, 0.5, 0.222], ["Si", 0.6667, 0.8333, 0.222], ["Si", 0.5, 1.0, 0.222], ["Si", 0.6667, 0.3333, 0.222], ["Si", 0.8333, 0.6667, 0.222], ["Si", 0.8333, 0.1667, 0.222], ["C", 0.1667, 0.6667, 0.2359], ["C", 0.3333, 0.0, 0.2359], ["C", 0.1667, 0.1667, 0.2359], ["C", 0.3333, 0.5, 0.2359], ["C", 0.5, 0.8333, 0.2359], ["C", 0.5, 0.3333, 0.2359], ["C", 0.6667, 0.6667, 0.2359], ["C", 0.8333, 0.0, 0.2359], ["C", 0.6667, 0.1667, 0.2359], ["C", 0.8333, 0.5, 0.2359], ["C", 0.0, 0.8333, 0.2359], ["C", 0.0, 0.3333, 0.2359], ["H", 0.1667, 0.6667, 0.2595], ["H", 0.3333, 0.0, 0.2595], ["H", 0.1667, 0.1667, 0.2595], ["H", 0.3333, 0.5, 0.2595], ["H", 0.5, 0.8333, 0.2595], ["H", 0.5, 0.3333, 0.2595], ["H", 0.6667, 0.6667, 0.2595], ["H", 0.8333, 0.0, 0.2595], ["H", 0.6667, 0.1667, 0.2595], ["H", 0.8333, 0.5, 0.2595], ["H", 0.0, 0.8333, 0.2595], ["H", 0.0, 0.3333, 0.2595], ["Ga", 0.8116, 0.5484, 0.7818], ["O", 0.1404, 0.3664, 0.7962], ["O", 0.0028, 0.1827, 0.6803], ["Ga", 0.0781, 0.3372, 0.8346], ["O", 0.6411, 0.2695, 0.856], ["O", 0.6725, 0.3605, 0.7606], ["O", 0.2376, 0.4311, 0.859], ["O", 0.494, 0.9958, 0.6422], ["O", 0.0087, 0.7303, 0.7925], ["Ga", 0.3272, 0.8234, 0.6673], ["O", 0.8687, 0.6123, 0.8775], ["O", 0.6022, 0.8544, 0.8019], ["Ga", 0.0806, 0.7405, 0.7536], ["Ga", 0.163, 0.5327, 0.7068], ["Ga", 0.9935, 0.6386, 0.6636], ["Ga", 0.1463, 0.8068, 0.8223], ["O", 0.0922, 0.6558, 0.8491], ["O", 0.8562, 0.6626, 0.641], ["O", 0.8315, 0.2502, 0.7402], ["Al", 0.4196, 0.5516, 0.8689], ["Al", 0.1803, 0.0943, 0.8435], ["Ga", 0.0388, 0.9905, 0.7765], ["Ga", 0.5898, 0.1133, 0.6754], ["O", 0.3712, 0.5328, 0.9072], ["O", 0.5731, 0.1329, 0.8036], ["O", 0.4746, 0.9942, 0.9646], ["Ga", 0.2844, 0.4759, 0.7682], ["O", 0.7708, 0.8397, 0.8568], ["O", 0.1681, 0.8152, 0.6421], ["O", 0.8398, 0.6669, 0.9646], ["O", 0.503, 0.8368, 0.9183], ["O", 0.0384, 0.144, 0.7539], ["O", 0.0003, 0.4867, 0.6394], ["Al", 0.9792, 0.3372, 0.9473], ["O", 0.0197, 0.3589, 0.9106], ["O", 0.8393, 0.1778, 0.64], ["O", 0.4913, 0.5283, 0.6405], ["Ga", 0.1867, 0.3733, 0.8998], ["O", 0.6564, 0.7081, 0.913], ["Ga", 0.3687, 0.3724, 0.7079], ["O", 0.449, 0.0898, 0.9116], ["O", 0.1865, 0.0609, 0.8039], ["O", 0.9997, 0.0136, 0.6405], ["O", 0.3446, 0.6728, 0.962], ["O", 0.1199, 0.9116, 0.8531], ["O", 0.7754, 0.4866, 0.8209], ["O", 0.2707, 0.8007, 0.7477], ["Ga", 0.8299, 0.0009, 0.6654], ["O", 0.4529, 0.7591, 0.6894], ["Ga", 0.998, 0.8055, 0.9471], ["Al", 0.6339, 0.741, 0.7755], ["Al", 0.6655, 0.4346, 0.675], ["O", 0.0147, 0.8614, 0.9101], ["O", 0.2912, 0.4801, 0.6905], ["O", 0.9809, 0.4033, 0.6928], ["O", 0.2321, 0.7669, 0.9055], ["O", 0.3195, 0.9034, 0.8018], ["Ga", 0.4275, 0.8381, 0.7805], ["O", 0.9257, 0.5587, 0.7483], ["O", 0.8355, 0.1753, 0.9631], ["O", 0.0006, 0.4906, 0.9649], ["Ga", 0.6817, 0.1855, 0.7682], ["Ga", 0.7356, 0.675, 0.8794], ["O", 0.4274, 0.9551, 0.8568], ["O", 0.8401, 0.5505, 0.6913], ["Al", 0.9051, 0.5131, 0.8492], ["O", 0.6521, 0.2806, 0.6964], ["O", 0.6495, 0.8199, 0.9632], ["Ga", 0.3992, 0.8214, 0.8832], ["Ga", 0.5678, 0.3752, 0.8363], ["Al", 0.6287, 0.8674, 0.8396], ["Ga", 0.166, 0.1754, 0.6581], ["O", 0.3255, 0.1618, 0.9644], ["O", 0.5456, 0.4757, 0.693], ["O", 0.1366, 0.456, 0.7445], ["O", 0.4908, 0.5126, 0.9629], ["O", 0.0393, 0.8852, 0.7415], ["O", 0.425, 0.6613, 0.7733], ["Ga", 0.0643, 0.116, 0.9342], ["Ga", 0.7018, 0.8969, 0.9258], ["O", 0.3625, 0.2007, 0.8538], ["O", 0.6889, 0.8521, 0.642], ["O", 0.8389, 0.8639, 0.7742], ["O", 0.39, 0.1286, 0.7572], ["O", 0.32, 0.1759, 0.6405], ["Ga", 0.9826, 0.2841, 0.7663], ["Ga", 0.5901, 0.8827, 0.7155], ["O", 0.6556, 0.7744, 0.7353], ["O", 0.3362, 0.6723, 0.6408], ["O", 0.8737, 0.0368, 0.9106], ["O", 0.6998, 0.0327, 0.6901], ["Al", 0.9923, 0.3261, 0.6591], ["O", 0.3788, 0.3912, 0.749], ["Ga", 0.8789, 0.036, 0.8695], ["O", 0.0424, 0.1459, 0.8469], ["Al", 0.431, 0.611, 0.6659], ["O", 0.1704, 0.8272, 0.9642], ["O", 0.9185, 0.3523, 0.8454], ["O", 0.1588, 0.6896, 0.6898], ["Al", 0.4863, 0.6354, 0.9378], ["O", 0.8354, 0.2148, 0.7956], ["O", 0.4723, 0.7296, 0.8584], ["Al", 0.7344, 0.2027, 0.83], ["Ga", 0.4649, 0.1257, 0.873], ["Ga", 0.3787, 0.9911, 0.7327], ["O", 0.6491, 0.3169, 0.9634], ["O", 0.001, 0.9808, 0.9637], ["Al", 0.3883, 0.105, 0.7963], ["O", 0.15, 0.3318, 0.6388], ["O", 0.1817, 0.2009, 0.9043], ["O", 0.2307, 0.1827, 0.6985], ["O", 0.7292, 0.0533, 0.851], ["Al", 0.5215, 0.3826, 0.7675], ["Ga", 0.3366, 0.8296, 0.942], ["Ga", 0.4865, 0.1733, 0.9465], ["O", 0.1217, 0.297, 0.9621], ["Al", 0.8463, 0.8375, 0.7345], ["O", 0.4039, 0.9908, 0.6934], ["Ga", 0.8343, 0.4021, 0.7176], ["Ga", 0.0755, 0.7717, 0.8836], ["O", 0.5652, 0.5235, 0.8592], ["Ga", 0.0454, 0.1152, 0.7141], ["O", 0.6461, 0.5771, 0.7774], ["O", 0.6572, 0.3433, 0.6414], ["O", 0.457, 0.3052, 0.8025], ["O", 0.892, 0.9345, 0.7016], ["O", 0.5476, 0.9761, 0.749]]}, "structure_after_r2scan": {"lattice_angstrom": [[9.228, 5.328, 0.0], [-9.228, 5.328, 0.0], [0.0, 0.0, 45.359]], "sites_fractional": [["Si", 0.0003, 0.5, 0.6027], ["Si", 0.1686, 0.8346, 0.6054], ["Si", 0.0009, 0.0027, 0.6036], ["Si", 0.167, 0.3369, 0.6019], ["Si", 0.3341, 0.6698, 0.604], ["Si", 0.3339, 0.1714, 0.6045], ["Si", 0.5007, 0.5081, 0.6052], ["Si", 0.6729, 0.8378, 0.6059], ["Si", 0.5012, 0.0023, 0.6054], ["Si", 0.6659, 0.3388, 0.6053], ["Si", 0.8388, 0.6682, 0.6053], ["Si", 0.8336, 0.1699, 0.6033], ["C", 0.1675, 0.6688, 0.5904], ["C", 0.3348, 0.0024, 0.5917], ["C", 0.1672, 0.1692, 0.5897], ["C", 0.3336, 0.5038, 0.5899], ["C", 0.5032, 0.8364, 0.5915], ["C", 0.5002, 0.3388, 0.5912], ["C", 0.6713, 0.6705, 0.5915], ["C", 0.8347, 0.0034, 0.5903], ["C", 0.6658, 0.1697, 0.5915], ["C", 0.834, 0.5008, 0.5902], ["C", 0.0034, 0.8366, 0.5911], ["C", 0.9996, 0.3346, 0.5891], ["Si", 0.1668, 0.6672, 0.5487], ["Si", 0.3334, 0.0001, 0.5493], ["Si", 0.1667, 0.1668, 0.5484], ["Si", 0.3336, 0.5008, 0.5485], ["Si", 0.5008, 0.8339, 0.5493], ["Si", 0.5002, 0.3347, 0.5493], ["Si", 0.6677, 0.6673, 0.5494], ["Si", 0.8332, 0.0001, 0.5487], ["Si", 0.666, 0.167, 0.5492], ["Si", 0.8329, 0.4999, 0.5488], ["Si", 0.0007, 0.8337, 0.5491], ["Si", 0.9996, 0.3333, 0.548], ["C", 0.1667, 0.5, 0.5349], ["C", 0.3333, 0.8333, 0.5349], ["C", 0.1667, 1.0, 0.5349], ["C", 0.3333, 0.3333, 0.5349], ["C", 0.5, 0.6667, 0.5349], ["C", 0.5, 0.1667, 0.5349], ["C", 0.6667, 0.5, 0.5349], ["C", 0.8333, 0.8333, 0.5349], ["C", 0.6667, 1.0, 0.5349], ["C", 0.8333, 0.3333, 0.5349], ["C", 0.0, 0.6667, 0.5349], ["C", 0.0, 0.1667, 0.5349], ["Si", 0.1667, 0.5, 0.4931], ["Si", 0.3333, 0.8333, 0.4931], ["Si", 0.1667, 1.0, 0.4931], ["Si", 0.3333, 0.3333, 0.4931], ["Si", 0.5, 0.6667, 0.4931], ["Si", 0.5, 0.1667, 0.4931], ["Si", 0.6667, 0.5, 0.4931], ["Si", 0.8333, 0.8333, 0.4931], ["Si", 0.6667, 1.0, 0.4931], ["Si", 0.8333, 0.3333, 0.4931], ["Si", 0.0, 0.6667, 0.4931], ["Si", 0.0, 0.1667, 0.4931], ["C", 0.1667, 0.6667, 0.4792], ["C", 0.3333, 0.0, 0.4792], ["C", 0.1667, 0.1667, 0.4792], ["C", 0.3333, 0.5, 0.4792], ["C", 0.5, 0.8333, 0.4792], ["C", 0.5, 0.3333, 0.4792], ["C", 0.6667, 0.6667, 0.4792], ["C", 0.8333, 0.0, 0.4792], ["C", 0.6667, 0.1667, 0.4792], ["C", 0.8333, 0.5, 0.4792], ["C", 0.0, 0.8333, 0.4792], ["C", 0.0, 0.3333, 0.4792], ["Si", 0.1667, 0.6667, 0.4376], ["Si", 0.3333, 0.0, 0.4376], ["Si", 0.1667, 0.1667, 0.4376], ["Si", 0.3333, 0.5, 0.4376], ["Si", 0.5, 0.8333, 0.4376], ["Si", 0.5, 0.3333, 0.4376], ["Si", 0.6667, 0.6667, 0.4376], ["Si", 0.8333, 0.0, 0.4376], ["Si", 0.6667, 0.1667, 0.4376], ["Si", 0.8333, 0.5, 0.4376], ["Si", 0.0, 0.8333, 0.4376], ["Si", 0.0, 0.3333, 0.4376], ["C", 1.0, 0.5, 0.4239], ["C", 0.1667, 0.8333, 0.4239], ["C", 0.0, 0.0, 0.4239], ["C", 0.1667, 0.3333, 0.4239], ["C", 0.3333, 0.6667, 0.4239], ["C", 0.3333, 0.1667, 0.4239], ["C", 0.5, 0.5, 0.4239], ["C", 0.6667, 0.8333, 0.4239], ["C", 0.5, 1.0, 0.4239], ["C", 0.6667, 0.3333, 0.4239], ["C", 0.8333, 0.6667, 0.4239], ["C", 0.8333, 0.1667, 0.4239], ["Si", 1.0, 0.5, 0.3821], ["Si", 0.1667, 0.8333, 0.3821], ["Si", 0.0, 0.0, 0.3821], ["Si", 0.1667, 0.3333, 0.3821], ["Si", 0.3333, 0.6667, 0.3821], ["Si", 0.3333, 0.1667, 0.3821], ["Si", 0.5, 0.5, 0.3821], ["Si", 0.6667, 0.8333, 0.3821], ["Si", 0.5, 1.0, 0.3821], ["Si", 0.6667, 0.3333, 0.3821], ["Si", 0.8333, 0.6667, 0.3821], ["Si", 0.8333, 0.1667, 0.3821], ["C", 0.1667, 0.6667, 0.3682], ["C", 0.3333, 0.0, 0.3682], ["C", 0.1667, 0.1667, 0.3682], ["C", 0.3333, 0.5, 0.3682], ["C", 0.5, 0.8333, 0.3682], ["C", 0.5, 0.3333, 0.3682], ["C", 0.6667, 0.6667, 0.3682], ["C", 0.8333, 0.0, 0.3682], ["C", 0.6667, 0.1667, 0.3682], ["C", 0.8333, 0.5, 0.3682], ["C", 0.0, 0.8333, 0.3682], ["C", 0.0, 0.3333, 0.3682], ["H", 0.1667, 0.6667, 0.3446], ["H", 0.3333, 0.0, 0.3446], ["H", 0.1667, 0.1667, 0.3446], ["H", 0.3333, 0.5, 0.3446], ["H", 0.5, 0.8333, 0.3446], ["H", 0.5, 0.3333, 0.3446], ["H", 0.6667, 0.6667, 0.3446], ["H", 0.8333, 0.0, 0.3446], ["H", 0.6667, 0.1667, 0.3446], ["H", 0.8333, 0.5, 0.3446], ["H", 0.0, 0.8333, 0.3446], ["H", 0.0, 0.3333, 0.3446], ["Si", 0.9988, 0.4968, 0.9997], ["Si", 0.1676, 0.8304, 0.0006], ["Si", 0.0007, 0.9962, 0.0006], ["Si", 0.1621, 0.3297, 0.0009], ["Si", 0.3323, 0.6627, 0.9996], ["Si", 0.3338, 0.1664, 0.0013], ["Si", 0.4985, 0.5001, 0.9985], ["Si", 0.6656, 0.8301, 0.9991], ["Si", 0.497, 0.9966, 0.0005], ["Si", 0.6641, 0.3303, 0.9989], ["Si", 0.8316, 0.6633, 0.9999], ["Si", 0.8328, 0.1663, 0.9989], ["C", 0.1668, 0.6646, 0.0135], ["C", 0.3321, 0.9986, 0.0142], ["C", 0.1659, 0.1646, 0.0138], ["C", 0.3304, 0.4965, 0.0133], ["C", 0.499, 0.831, 0.0133], ["C", 0.4994, 0.3337, 0.0134], ["C", 0.6655, 0.6649, 0.0135], ["C", 0.8332, 0.998, 0.0123], ["C", 0.6647, 0.1633, 0.0131], ["C", 0.8312, 0.4965, 0.0131], ["C", 0.0005, 0.8308, 0.0139], ["C", 0.998, 0.3308, 0.0146], ["Si", 0.1667, 0.6661, 0.0553], ["Si", 0.3331, 0.9997, 0.0558], ["Si", 0.1664, 0.1664, 0.0557], ["Si", 0.3327, 0.4995, 0.0552], ["Si", 0.4999, 0.8329, 0.0552], ["Si", 0.5003, 0.334, 0.0552], ["Si", 0.6663, 0.6661, 0.0551], ["Si", 0.8331, 0.9995, 0.0549], ["Si", 0.6665, 0.1661, 0.0551], ["Si", 0.8325, 0.4989, 0.055], ["Si", 0.0001, 0.8327, 0.0556], ["Si", 0.9995, 0.333, 0.0556], ["C", 0.1667, 0.5, 0.0693], ["C", 0.3333, 0.8333, 0.0693], ["C", 0.1667, 1.0, 0.0693], ["C", 0.3333, 0.3333, 0.0693], ["C", 0.5, 0.6667, 0.0693], ["C", 0.5, 0.1667, 0.0693], ["C", 0.6667, 0.5, 0.0693], ["C", 0.8333, 0.8333, 0.0693], ["C", 0.6667, 1.0, 0.0693], ["C", 0.8333, 0.3333, 0.0693], ["C", 0.0, 0.6667, 0.0693], ["C", 0.0, 0.1667, 0.0693], ["Si", 0.1667, 0.5, 0.111], ["Si", 0.3333, 0.8333, 0.111], ["Si", 0.1667, 1.0, 0.111], ["Si", 0.3333, 0.3333, 0.111], ["Si", 0.5, 0.6667, 0.111], ["Si", 0.5, 0.1667, 0.111], ["Si", 0.6667, 0.5, 0.111], ["Si", 0.8333, 0.8333, 0.111], ["Si", 0.6667, 1.0, 0.111], ["Si", 0.8333, 0.3333, 0.111], ["Si", 0.0, 0.6667, 0.111], ["Si", 0.0, 0.1667, 0.111], ["C", 0.1667, 0.6667, 0.1249], ["C", 0.3333, 0.0, 0.1249], ["C", 0.1667, 0.1667, 0.1249], ["C", 0.3333, 0.5, 0.1249], ["C", 0.5, 0.8333, 0.1249], ["C", 0.5, 0.3333, 0.1249], ["C", 0.6667, 0.6667, 0.1249], ["C", 0.8333, 0.0, 0.1249], ["C", 0.6667, 0.1667, 0.1249], ["C", 0.8333, 0.5, 0.1249], ["C", 0.0, 0.8333, 0.1249], ["C", 0.0, 0.3333, 0.1249], ["Si", 0.1667, 0.6667, 0.1665], ["Si", 0.3333, 0.0, 0.1665], ["Si", 0.1667, 0.1667, 0.1665], ["Si", 0.3333, 0.5, 0.1665], ["Si", 0.5, 0.8333, 0.1665], ["Si", 0.5, 0.3333, 0.1665], ["Si", 0.6667, 0.6667, 0.1665], ["Si", 0.8333, 0.0, 0.1665], ["Si", 0.6667, 0.1667, 0.1665], ["Si", 0.8333, 0.5, 0.1665], ["Si", 0.0, 0.8333, 0.1665], ["Si", 0.0, 0.3333, 0.1665], ["C", 1.0, 0.5, 0.1803], ["C", 0.1667, 0.8333, 0.1803], ["C", 0.0, 0.0, 0.1803], ["C", 0.1667, 0.3333, 0.1803], ["C", 0.3333, 0.6667, 0.1803], ["C", 0.3333, 0.1667, 0.1803], ["C", 0.5, 0.5, 0.1803], ["C", 0.6667, 0.8333, 0.1803], ["C", 0.5, 1.0, 0.1803], ["C", 0.6667, 0.3333, 0.1803], ["C", 0.8333, 0.6667, 0.1803], ["C", 0.8333, 0.1667, 0.1803], ["Si", 1.0, 0.5, 0.222], ["Si", 0.1667, 0.8333, 0.222], ["Si", 0.0, 0.0, 0.222], ["Si", 0.1667, 0.3333, 0.222], ["Si", 0.3333, 0.6667, 0.222], ["Si", 0.3333, 0.1667, 0.222], ["Si", 0.5, 0.5, 0.222], ["Si", 0.6667, 0.8333, 0.222], ["Si", 0.5, 1.0, 0.222], ["Si", 0.6667, 0.3333, 0.222], ["Si", 0.8333, 0.6667, 0.222], ["Si", 0.8333, 0.1667, 0.222], ["C", 0.1667, 0.6667, 0.2359], ["C", 0.3333, 0.0, 0.2359], ["C", 0.1667, 0.1667, 0.2359], ["C", 0.3333, 0.5, 0.2359], ["C", 0.5, 0.8333, 0.2359], ["C", 0.5, 0.3333, 0.2359], ["C", 0.6667, 0.6667, 0.2359], ["C", 0.8333, 0.0, 0.2359], ["C", 0.6667, 0.1667, 0.2359], ["C", 0.8333, 0.5, 0.2359], ["C", 0.0, 0.8333, 0.2359], ["C", 0.0, 0.3333, 0.2359], ["H", 0.1667, 0.6667, 0.2595], ["H", 0.3333, 0.0, 0.2595], ["H", 0.1667, 0.1667, 0.2595], ["H", 0.3333, 0.5, 0.2595], ["H", 0.5, 0.8333, 0.2595], ["H", 0.5, 0.3333, 0.2595], ["H", 0.6667, 0.6667, 0.2595], ["H", 0.8333, 0.0, 0.2595], ["H", 0.6667, 0.1667, 0.2595], ["H", 0.8333, 0.5, 0.2595], ["H", 0.0, 0.8333, 0.2595], ["H", 0.0, 0.3333, 0.2595], ["Ga", 0.8266, 0.5519, 0.7798], ["O", 0.1591, 0.367, 0.7957], ["O", 0.0069, 0.1825, 0.6799], ["Ga", 0.1011, 0.3277, 0.8342], ["O", 0.6696, 0.2762, 0.8553], ["O", 0.689, 0.3643, 0.7608], ["O", 0.2588, 0.4118, 0.8592], ["O", 0.4955, 0.997, 0.6425], ["O", 0.0244, 0.7279, 0.7906], ["Ga", 0.3336, 0.831, 0.6678], ["O", 0.8812, 0.6013, 0.8759], ["O", 0.61, 0.8541, 0.8032], ["Ga", 0.0941, 0.746, 0.7513], ["Ga", 0.178, 0.5392, 0.7063], ["Ga", 0.0019, 0.6439, 0.6626], ["Ga", 0.1555, 0.7978, 0.8208], ["O", 0.1156, 0.6531, 0.8486], ["O", 0.8587, 0.6625, 0.6406], ["O", 0.8461, 0.2538, 0.739], ["Al", 0.4387, 0.5388, 0.8695], ["Al", 0.1844, 0.0719, 0.8418], ["Ga", 0.0479, 0.9943, 0.7756], ["Ga", 0.598, 0.1149, 0.6753], ["O", 0.3836, 0.5264, 0.9073], ["O", 0.5972, 0.1399, 0.8046], ["O", 0.4752, 0.9933, 0.9635], ["Ga", 0.302, 0.4792, 0.7681], ["O", 0.7701, 0.8345, 0.8581], ["O", 0.1708, 0.8173, 0.6421], ["O", 0.8438, 0.6741, 0.9644], ["O", 0.5016, 0.8173, 0.9196], ["O", 0.0475, 0.1461, 0.7528], ["O", 0.0036, 0.4876, 0.6393], ["Al", 0.9901, 0.3338, 0.9466], ["O", 0.0414, 0.3696, 0.9105], ["O", 0.8429, 0.1791, 0.64], ["O", 0.4938, 0.5308, 0.6404], ["Ga", 0.1982, 0.3646, 0.8997], ["O", 0.6679, 0.7048, 0.9138], ["Ga", 0.3808, 0.3763, 0.7075], ["O", 0.4557, 0.1044, 0.9086], ["O", 0.1916, 0.0568, 0.8025], ["O", 0.0023, 0.0144, 0.6402], ["O", 0.342, 0.668, 0.9628], ["O", 0.1094, 0.8894, 0.8513], ["O", 0.8076, 0.4901, 0.8194], ["O", 0.2871, 0.8168, 0.749], ["Ga", 0.8342, 0.0001, 0.6648], ["O", 0.4594, 0.7643, 0.6895], ["Ga", 0.9989, 0.8132, 0.9462], ["Al", 0.6455, 0.7427, 0.7766], ["Al", 0.6772, 0.4353, 0.6745], ["O", 0.9991, 0.8374, 0.9077], ["O", 0.3056, 0.4862, 0.6903], ["O", 0.9974, 0.4081, 0.6925], ["O", 0.2432, 0.7723, 0.9043], ["O", 0.3402, 0.9056, 0.8053], ["Ga", 0.4444, 0.8437, 0.7817], ["O", 0.9403, 0.5639, 0.746], ["O", 0.8443, 0.1791, 0.9632], ["O", 0.0057, 0.486, 0.9643], ["Ga", 0.6987, 0.1908, 0.768], ["Ga", 0.7592, 0.6807, 0.881], ["O", 0.5018, 0.9495, 0.8603], ["O", 0.852, 0.5516, 0.6902], ["Al", 0.9305, 0.5098, 0.8488], ["O", 0.6675, 0.2833, 0.696], ["O", 0.655, 0.8203, 0.963], ["Ga", 0.4026, 0.7924, 0.8837], ["Ga", 0.6161, 0.397, 0.8349], ["Al", 0.6244, 0.8785, 0.842], ["Ga", 0.1701, 0.1772, 0.6576], ["O", 0.3311, 0.1647, 0.964], ["O", 0.5582, 0.4727, 0.6932], ["O", 0.1548, 0.4633, 0.7443], ["O", 0.4909, 0.51, 0.9632], ["O", 0.0468, 0.888, 0.7406], ["O", 0.438, 0.6659, 0.7727], ["Ga", 0.1708, 0.1624, 0.9453], ["Ga", 0.7122, 0.8953, 0.9252], ["O", 0.3711, 0.1295, 0.8449], ["O", 0.6893, 0.8509, 0.6419], ["O", 0.8495, 0.8673, 0.7741], ["O", 0.4171, 0.144, 0.7616], ["O", 0.3217, 0.1751, 0.6402], ["Ga", 0.0008, 0.2919, 0.7647], ["Ga", 0.5975, 0.8854, 0.7159], ["O", 0.6643, 0.7795, 0.7359], ["O", 0.3379, 0.6756, 0.6407], ["O", 0.8607, 0.0436, 0.9083], ["O", 0.7058, 0.0321, 0.6899], ["Al", 0.9978, 0.3273, 0.6587], ["O", 0.3931, 0.3918, 0.7489], ["Ga", 0.8896, 0.0301, 0.8694], ["O", 0.0621, 0.1381, 0.8481], ["Al", 0.4374, 0.6194, 0.6649], ["O", 0.1717, 0.8282, 0.9632], ["O", 0.947, 0.3536, 0.8445], ["O", 0.1677, 0.6954, 0.6904], ["Al", 0.4975, 0.6366, 0.9375], ["O", 0.8585, 0.2292, 0.7938], ["O", 0.4737, 0.7079, 0.8575], ["Al", 0.7651, 0.2105, 0.8285], ["Ga", 0.5024, 0.1175, 0.8704], ["Ga", 0.3984, 0.0072, 0.735], ["O", 0.6491, 0.3166, 0.9631], ["O", 0.0221, 0.9931, 0.9634], ["Al", 0.4095, 0.1132, 0.803], ["O", 0.1536, 0.3329, 0.6385], ["O", 0.2027, 0.1997, 0.9074], ["O", 0.238, 0.1873, 0.698], ["O", 0.7661, 0.0638, 0.8463], ["Al", 0.5285, 0.3701, 0.7679], ["Ga", 0.3362, 0.8193, 0.9424], ["Ga", 0.4987, 0.1694, 0.9448], ["O", 0.141, 0.3074, 0.9639], ["Al", 0.8534, 0.8396, 0.7343], ["O", 0.4155, 0.9986, 0.6953], ["Ga", 0.8495, 0.4055, 0.7165], ["Ga", 0.08, 0.761, 0.8829], ["O", 0.5881, 0.5165, 0.8611], ["Ga", 0.0516, 0.1154, 0.7132], ["O", 0.6604, 0.5787, 0.7775], ["O", 0.6605, 0.3417, 0.6411], ["O", 0.481, 0.3193, 0.8053], ["O", 0.8979, 0.934, 0.7011], ["O", 0.563, 0.984, 0.7497]]}, "definitions": "The barrier for holes is the channel's valence edge less the insulator's, and that for electrons is the insulator's conduction edge less the channel's. By our own rule, the glass's valence edge passes over one filled level for every 20 anions, which in oxides usually puts it 0.2 to 0.7 eV under the highest, and with nitrogen can put it further. Its conduction edge passes over up to as many empty levels that are spread over fewer than ten atoms.", "run_times": ["r²SCAN and HSE06 on the channel's crystal (8 atoms): 8 s on 16 vCPUs (Intel Xeon).", "melt, quench and vibrations of the glass with PET-MAD, 6 runs (125 atoms): 1,262 to 3,240 s each on 4 vCPUs (AMD EPYC, Intel Xeon).", "r²SCAN relaxation of the glass in the DFT code, 6 runs (125 atoms): 113 to 561 s each on 16 vCPUs (AMD EPYC, Intel Xeon).", "levels of the glass in the DFT code, once with HSE06 and twice with dielectric-dependent PBE0, 6 runs (125 atoms): 274 to 1,217 s each on 16 vCPUs (AMD EPYC, Intel Xeon).", "melt and quench of the insulator on the channel with PET-MAD, 10 runs (295 atoms): 711 to 2,406 s each on 16 vCPUs (AMD EPYC, Intel Xeon).", "r²SCAN relaxation of the stack in the DFT code, 10 runs (391 atoms): 195 to 609 s each on 16 vCPUs (AMD EPYC, Intel Xeon)."]}